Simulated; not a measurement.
{"formula": "C21H13NOS2", "space_group": "P-1", "property": "orbital make-up of the electronic states", "method": {"name": "r²SCAN+rVV10, with Löwdin's projections of the states", "program": "our DFT code", "known_error": "In our tests on 61 crystals, our DFT code and VASP agreed within 0.05 eV on a centre and 1 point on a share nine times in ten, but another choice of orbitals often changes a share by 10 to 60% of itself, and typically moves a centre by 0.1 eV, or by 0.3 for an early metal's d and 0.7 for a metal's p."}, "notes": ["Our DFT code projects the states on free atoms' orbitals, made orthogonal by Löwdin's method, and our own script averages over energy, so counts and shares are approximate.", "A shell's centre is the mean energy of the middle 80% of its filled states, over all its element's atoms, and its marks are the means around their 10% and 90% points. Its count includes its share of the bonds, so a formally empty shell has one too.", "Energies are from the valence-band top, and states are counted down to −12 eV. A shell may have gaps between its marks, so its centre is a mean and needn't be a level. Weight in a distant band can pull a mark far out, and the centre too.", "The shares of the highest filled and the lowest empty state are means over any states that are degenerate with them. Those within 0.3 eV can differ, since a flatter band nearby can outweigh that state.", "The rest of the states lies in shells that aren't named, such as most elements' outer s, or in no orbital, as between the atoms."], "caution": "Some of these results are doubtful; see the notes after them.", "structure": {"cell": {"a": 7.248, "b": 10.033, "c": 11.284, "alpha": 105.77, "beta": 98.83, "gamma": 91.51}, "sites": [["C", "2i", -0.0025, 0.2669, 0.0471], ["C", "2i", 0.0052, 0.5236, 0.197], ["C", "2i", 0.0317, 0.8214, 0.0743], ["C", "2i", 0.0945, 0.0807, 0.8888], ["C", "2i", 0.1107, 0.4677, 0.2954], ["C", "2i", 0.1254, 0.6943, 0.4602], ["C", "2i", 0.1522, 0.2537, 0.135], ["C", "2i", 0.1598, 0.5565, 0.4187], ["C", "2i", 0.1739, 0.3358, 0.2659], ["C", "2i", 0.1893, 0.7688, 0.584], ["C", "2i", 0.255, 0.0735, 0.9715], ["C", "2i", 0.2596, 0.2819, 0.3658], ["C", "2i", 0.2842, 0.1598, 0.0926], ["C", "2i", 0.2962, 0.3699, 0.4833], ["C", "2i", 0.3062, 0.1335, 0.3492], ["C", "2i", 0.3515, 0.1958, 0.6022], ["C", "2i", 0.3703, 0.3343, 0.5966], ["C", "2i", 0.4026, 0.1662, 0.7161], ["C", "2i", 0.4463, 0.4387, 0.705], ["C", "2i", 0.4779, 0.2714, 0.8223], ["C", "2i", 0.4972, 0.5925, 0.1833], ["H", "2i", 0.052, 0.7482, 0.3987], ["H", "2i", 0.0783, 0.3919, 0.7634], ["H", "2i", 0.0737, 0.0116, 0.7948], ["H", "2i", 0.099, 0.5612, 0.1437], ["H", "2i", 0.1531, 0.8109, 0.1397], ["H", "2i", 0.226, 0.066, 0.2634], ["H", "2i", 0.3559, -0.0002, 0.9397], ["H", "2i", 0.4122, 0.1564, 0.1554], ["H", "2i", 0.3806, 0.0607, 0.721], ["H", "2i", 0.4547, 0.1217, 0.3453], ["H", "2i", 0.4362, 0.5109, 0.1006], ["H", "2i", 0.4571, 0.5452, 0.7008], ["H", "2i", 0.4844, 0.7532, 0.0897], ["O", "2i", 0.2599, 0.5052, 0.5065], ["N", "2i", 0.2454, 0.8294, 0.6877], ["S", "2i", 0.1619, 0.6079, 0.9103], ["S", "2i", 0.2459, 0.0634, 0.4716]], "relaxed_in": "r²SCAN+rVV10", "starting_structure": "a measured one from the Crystallography Open Database"}, "values": {"filled_shells": {"C 2p": {"electrons_per_atom": 2.7, "centre_eV": -5.58, "lower_mark_eV": -9.7, "upper_mark_eV": -1.9}, "H 1s": {"electrons_per_atom": 0.7, "centre_eV": -6.44, "lower_mark_eV": -10.2, "upper_mark_eV": -3.7}, "O 2p": {"electrons_per_atom": 3.8, "centre_eV": -6.26, "lower_mark_eV": -9.6, "upper_mark_eV": -2.8}, "N 2p": {"electrons_per_atom": 3.6, "centre_eV": -3.8, "lower_mark_eV": -5.0, "upper_mark_eV": -1.8}, "S 3p": {"electrons_per_atom": 3.9, "centre_eV": -3.24, "lower_mark_eV": -7.0, "upper_mark_eV": -0.6}}, "shares_within_0.3_eV_of_the_valence_band_top_percent": {"C 2p": 73, "N 2p": 11, "S 3p": 8, "O 2p": 3, "H 1s": 3, "the rest": 2}, "shares_within_0.3_eV_of_the_conduction_band_bottom_percent": {"C 2p": 82, "O 2p": 7, "N 2p": 4, "S 3p": 3, "H 1s": 1, "the rest": 4}, "shares_of_the_highest_filled_state_percent": {"C 2p": 74, "N 2p": 11, "S 3p": 8, "H 1s": 3, "O 2p": 3, "the rest": 2}, "shares_of_the_lowest_empty_state_percent": {"C 2p": 83, "O 2p": 6, "N 2p": 3, "S 3p": 2, "H 1s": 1, "the rest": 4}}, "ground_state": {"method": "r²SCAN+rVV10", "program": "our DFT code", "energy_above_hull_meV_per_atom": 242, "magnetic_order": "none"}, "notes_on_the_results": {"notes": ["What a shell has below the lowest energy that is counted, as in the 2s bands of N, O and F, is left out, so its count can be short. That limit may run through a band here, so the marks and centres of H 1s may depend on it.", "The remaining notes are on the crystal's structure and ground state.", "In our tests on crystals of molecules, so narrow a gap in r²SCAN+rVV10 was typically 25 to 40% narrower than HSE06's, which may itself be too narrow."]}, "run_times": {"this_property": ["Our DFT code, r²SCAN+rVV10 single point with density of states (76 atoms, 36 k-points, 288-point k-mesh for the density of states): 5.4 min on 16 vCPUs (Intel Xeon)."]}}